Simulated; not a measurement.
{"formula": "BaGeO3", "space_group": "P2_12_12_1", "property": "vacancy", "of": {"defect": "Ge vacancy", "charge": 0}, "method": {"name": "r²SCAN supercell, relaxed in a fixed cell", "program": "dft", "known_error": "In 25 pure metals the vacancy's energy was 0.3 eV from the measured one on average and up to 1.1 eV off, and five vacancies other than O's in compounds with a gap were 0.2 to 1.1 eV too low; no alloy or metallic compound was checked, and of magnetic compounds only two oxides, whose O vacancies were 0.3 and 0.9 eV too high."}, "notes": ["It is in a supercell of 80 atoms that repeats every 10.9 Å.", "In the compound the chemical potential of Ge is at most its element's, and wherever it is lower, the vacancy costs less by as much.", "Only the neutral defect was calculated, though in a crystal with a gap a charged one may cost less.", "The remaining notes are on the crystal's structure and ground state.", "A real form can lie above another if it is made at high pressure or temperature. DFT can also misrank two forms, as r²SCAN puts rutile above anatase, and hcp Co above bcc.", "The gap in r²SCAN is typically 20 to 30% too narrow, by our tests."], "caution": "Some of these results are doubtful; see the notes after them.", "values": {"formation_energy_with_its_atom_put_in_its_element_eV": 7.96, "element_as": "Ge (space group Fd-3m)", "change_of_net_moment_muB": 0.0}, "structure": {"cell": {"a": 4.625, "b": 5.735, "c": 12.875}, "sites": [["Ba", "4a", 0.2237, 0.1828, 0.3606], ["Ge", "4a", 0.1742, 0.8074, 0.5762], ["O", "4a", 0.2099, 0.2865, 0.9492], ["O", "4a", 0.2368, 0.1026, 0.5884], ["O", "4a", 0.2443, 0.6156, 0.6757]], "relaxed_in": "r²SCAN", "starting_structure": "a calculated one from the Materials Project"}, "ground_state": {"method": "r²SCAN", "program": "dft", "energy_above_hull_meV_per_atom": 15, "magnetic_order": "none"}, "notes_on_the_results": {"notes": ["With no atom moved, it would take 14.18 eV in a run without spin, and perhaps far less with spin.", "Relaxing moves the nearest atoms: 4 O by between 1.10 Å inwards and 0.34 Å outwards. That counts only the distance from the site, and the whole move is up to 1.78 Å. The distances that shorten by 0.4 Å or more, to under 3.6 Å, are 1 Ba–O from 3.87 to 2.82 Å, 1 Ge–O from 2.87 to 1.94 Å, 1 Ba–O from 3.87 to 3.01 Å, 1 O–O from 3.01 to 1.42 Å, 1 O–O from 2.79 to 1.49 Å, 1 Ba–O from 3.87 to 3.18 Å and 6 more, which may include new bonds. Further out, 1 Ge and 1 O move by 0.7 to 0.8 Å.", "The crystal's gap in r²SCAN is 4.38 eV, and the vacancy leaves 2.0 electrons in it, about 0.5 eV above the valence band, and 2.0 electrons in it, about 1.4 eV above the valence band. Further filled levels lie up to about 0.2 eV above the valence band.", "A learned potential (PET-OMat) gave DFT its first guess. It also pushed the atoms around this vacancy to look for other minima, and the lowest that it reached in that way led DFT to the form that counts. Such a search can miss a still lower one. From the undistorted crystal, DFT reached the same energy. Six further starting structures for DFT had a new bond or two between the vacancy's anions. Those gave no clearly lower form. Also relaxed: the same site from its first guess, 0.20 eV higher (its largest move is O's 1.29 Å, its shortest new contact is O–O at 1.40 Å and its highest filled level lies about 1.2 eV above the valence band); the same site from a starting structure with bonded anions, 0.26 eV higher (its largest move is O's 1.61 Å, its shortest new contact is O–O at 1.42 Å and its highest filled level lies about 1.5 eV above the valence band); the same site from a starting structure with bonded anions, 0.79 eV higher (its largest move is O's 1.24 Å, its shortest new contact is O–O at 1.44 Å and its highest filled level lies about 1.6 eV above the valence band); the same site from a starting structure with bonded anions, 0.99 eV higher; the same site from a starting structure with bonded anions, 1.37 eV higher; the same site from a starting structure with bonded anions, 2.14 eV higher.", "The remaining notes are on the crystal's structure and ground state.", "The crystal lies 15 meV per atom above another structure of this formula, one from OQMD in space group C2/c."]}, "run_times": {"this_property": ["The learned potential PET-OMat, relaxations of a supercell with a vacancy (79 atoms, 1 defect position): 3.3 min on 16 vCPUs (AMD EPYC).", "r²SCAN relaxation in a fixed cell, 10 runs (6 k-points): from 51 s (80 atoms, 8 steps) to 2.6 min (79 atoms, 27 steps) on 16 vCPUs (AMD EPYC), summing to 17 min.", "r²SCAN single point, 20 runs (79 atoms): from 35 s (6 k-points, spin-polarised) to 58 s (6 k-points) on 16 vCPUs, summing to 15 min.", "r²SCAN single point, 2 runs (20 atoms): 14 s (24 k-points) and 21 s (64 k-points) on 4 vCPUs (AMD EPYC).", "Together these used 9.3 vCPU-hours.", "Its runs, timed or not, include those on the perfect crystal, but not any shared ones behind its element's energy."]}}